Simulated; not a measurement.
{"formula": "Zn2Co3O8", "space_group": "P6_3mc", "property": "electric field gradients and quadrupole couplings", "method": {"name": "r²SCAN+U (U = 2.3 eV on Co)", "program": "dft", "known_error": "In our tests on 74 crystals, none a known magnet or with a U, 83 quadrupole couplings lay typically 10% from the measured ones, but small ones can be far off, and in four salts with nearly degenerate d orbitals Fe's Mössbauer splittings were mostly 1.6 to 3 times too large."}, "notes": ["The gradients are for atoms at rest. Vzz is the tensor's principal value of largest size. A coupling is the size of eQVzz/h, for the isotope's tabulated quadrupole moment Q (Stone, IAEA, INDC(NDS)-0833, 2021). A site's number counts its element's sites in the structure's order.", "The gradients are those of the magnetic state, whose order, uneven filling of the orbitals or slight distortion can give a site a gradient or an asymmetry that the structure's symmetry forbids. Where it makes a site's atoms differ, the largest is given. An NQR line leaves out the hyperfine field of that order, which would split it.", "The remaining notes are on the crystal's structure and ground state.", "In our tests on oxides, the gap in r²SCAN with a U missed measured ones by 0.5 eV on average, and was about as often too wide as too narrow.", "r²SCAN+U can choose the wrong magnetic order, or give one to a crystal that really has none."], "caution": "The crystal's structure or ground state is in some doubt; see the notes after the results.", "structure": {"cell": {"a": 5.644, "c": 9.217}, "sites": [["Zn", "2b", "1/3", "2/3", 0], ["Zn", "2b", "1/3", "2/3", 0.3957], ["Co", "6c", 0.1639, 0.8361, 0.6812], ["O", "2a", 0, 0, 0.0746], ["O", "2b", "1/3", "2/3", 0.7886], ["O", "6c", 0.1569, 0.8431, 0.2805], ["O", "6c", 0.4815, 0.5185, 0.5659]], "relaxed_in": "r²SCAN+U (U = 2.3 eV on Co)", "starting_structure": "a calculated one from the Materials Project"}, "values": {"sites": {"Zn1": {"Vzz_1e21_V_per_m2": 0.7, "asymmetry": 0.05, "isotope": "67Zn", "quadrupole_coupling_size_MHz": 2.08, "highest_NQR_line_MHz": 0.622}, "Zn2": {"Vzz_1e21_V_per_m2": -1.92, "asymmetry": 0.03, "isotope": "67Zn", "quadrupole_coupling_size_MHz": 5.65, "highest_NQR_line_MHz": 1.7}, "Co": {"Vzz_1e21_V_per_m2": -12.5, "asymmetry": 0.03, "Vzz_axis": "towards a neighbouring O", "isotope": "59Co", "quadrupole_coupling_size_MHz": 127, "highest_NQR_line_MHz": 27.3}, "O1": {"Vzz_1e21_V_per_m2": -3.98, "asymmetry": 0.0, "isotope": "17O", "quadrupole_coupling_size_MHz": 2.46, "highest_NQR_line_MHz": 0.739}, "O2": {"Vzz_1e21_V_per_m2": -0.3, "asymmetry": 0.06, "isotope": "17O", "quadrupole_coupling_size_MHz": 0.183, "highest_NQR_line_MHz": 0.055}, "O3": {"Vzz_1e21_V_per_m2": -7.47, "asymmetry": 0.2, "isotope": "17O", "quadrupole_coupling_size_MHz": 4.62, "highest_NQR_line_MHz": 1.38}, "O4": {"Vzz_1e21_V_per_m2": -6.6, "asymmetry": 0.14, "isotope": "17O", "quadrupole_coupling_size_MHz": 4.08, "highest_NQR_line_MHz": 1.22}}}, "ground_state": {"method": "r²SCAN+U", "program": "dft", "energy_above_hull_meV_per_atom": 112, "magnetic_order": "antiferromagnetic"}, "notes_on_the_results": {"notes": ["Among the atoms of Co, Vzz lies along 6 different directions.", "By Löwdin's projections, Co's d orbitals hold 7.10 electrons, and dxy + dx²−y² − (dxz + dyz)/2 − dz² is −0.48, with z along the axis of Vzz. These counts move charge from anions to cations, so they compare only between sites with like neighbours, and to about 0.03 electron. A positive imbalance makes Vzz more positive, but uneven p orbitals, which aren't counted, often outweigh it.", "The remaining notes are on the crystal's structure and ground state.", "The crystal's relaxation began in space group P1 with 26 atoms in the primitive cell, and ended within 0.03 Å of the higher symmetry of space group P6_3mc.", "Learned potentials relaxed some other structures of this formula and put them higher, and DFT didn't calculate them, so one may still be lower.", "The electrons with a U may settle in several states, and this is the lowest that a search found in this cell."]}, "run_times": {"this_property": ["r²SCAN+U single point with electric field gradients (52 atoms, 96 k-points, spin-polarised): 8.5 min on 16 vCPUs (AMD EPYC).", "r²SCAN+U single point (52 atoms, 96 k-points, spin-polarised): 7.4 min on 16 vCPUs (AMD EPYC).", "Together these used 4.3 vCPU-hours."]}}